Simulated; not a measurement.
{"formula": "In3AlSb4", "space_group": "P-43m", "property": "phonon spectrum", "method": {"name": "harmonic phonons by finite displacements in r²SCAN+rVV10", "program": "The DFT code for the forces and phonopy 4.13 for the interpolation, with our own scripts for the force constants and sums", "known_error": "In our tests of r²SCAN on insulators without moments, the highest optical frequency at Γ, without any longitudinal shift, was typically 1.3% from the measured one (91 crystals) and the entropy at 298 K 1.2% (62), with nine in ten within about 6 and 4%, but one soft polar mode was 30% too low."}, "notes": ["The force constants are from frozen waves at 4 distinct wavevectors, on a superlattice that is at least 12 Å across.", "The LO–TO splitting is from Born charges and ε∞ found by perturbation theory with r²SCAN.", "The optical frequencies at Γ are without the shift of the longitudinal modes.", "The sums over the modes are given whether or not the crystal survives to each temperature, and leave out anharmonicity and thermal expansion.", "An instability between the calculated wavevectors could be missed, as could a weak one to a uniform strain.", "The Debye temperature is that of a Debye spectrum with the same mean frequency, and can lie far from the usual one, which rests on the sound waves.", "The dispersion's lines are in the reciprocal axes of the conventional cell, and run from Γ up to the wave that doubles the primitive cell. A point with * is interpolated, which is least sure for the lowest branches, and can make a real mode imaginary. At ζ = 0 the longitudinal modes have their shift for that direction.", "The values leave out spin–orbit coupling.", "The remaining notes are on the crystal's structure and ground state.", "Without spin–orbit coupling, a narrow gap in r²SCAN+rVV10 of a compound of Sb, Te, Hg or Tl can be too wide as well as too narrow.", "With spin–orbit coupling a gap in r²SCAN+rVV10 is usually too narrow, so it needn't be nearer the real one than the gap without."], "values": {"has_imaginary_modes": false, "highest_frequency_cm-1": 301, "optical_frequencies_at_gamma_cm-1": [39, 39, 39, 51, 51, 51, 147, 148, 148, 163, 163, 163, 176, 176, 176, 178, 178, 178, 296, 296, 296], "highest_longitudinal_frequency_at_gamma_cm-1": 300, "frequencies_at_zone_boundary_cm-1": {"R": [33, 33, 33, 34, 34, 41, 41, 41, 130, 139, 139, 139, 162, 170, 170, 170, 175, 175, 179, 179, 179, 299, 299, 299], "X": [40, 40, 44, 44, 55, 65, 69, 69, 86, 99, 133, 135, 149, 149, 173, 173, 178, 178, 179, 185, 186, 284, 284, 301], "M": [41, 42, 46, 46, 59, 64, 64, 72, 103, 114, 114, 117, 159, 164, 169, 169, 171, 178, 182, 185, 185, 285, 285, 299]}, "dispersion_cm-1": {"(ζ, 0, 0)": {"ζ = 0": [0, 0, 0, 39, 39, 39, 51, 51, 51, 147, 148, 148, 163, 163, 164, 176, 176, 178, 178, 178, 184, 296, 296, 300], "ζ = 1/8*": [14, 14, 24, 41, 41, 41, 53, 53, 54, 141, 145, 146, 161, 161, 168, 176, 176, 178, 178, 179, 185, 294, 294, 300], "ζ = 1/4*": [26, 26, 44, 44, 46, 47, 59, 59, 60, 128, 141, 141, 157, 157, 174, 175, 175, 178, 178, 182, 185, 290, 290, 301], "ζ = 3/8*": [35, 35, 45, 45, 53, 61, 66, 66, 72, 112, 136, 137, 152, 152, 174, 174, 178, 178, 178, 184, 186, 286, 286, 301], "ζ = 1/2": [40, 40, 44, 44, 55, 65, 69, 69, 86, 99, 133, 135, 149, 149, 173, 173, 178, 178, 179, 185, 186, 284, 284, 301]}, "(ζ, ζ, 0)": {"ζ = 0": [0, 0, 0, 39, 39, 39, 51, 51, 51, 147, 148, 148, 163, 163, 164, 176, 176, 178, 178, 178, 184, 296, 296, 300], "ζ = 1/8*": [16, 21, 34, 41, 43, 44, 53, 55, 58, 139, 139, 144, 160, 164, 167, 175, 176, 178, 178, 180, 184, 293, 294, 299], "ζ = 1/4*": [28, 40, 45, 50, 51, 55, 61, 63, 73, 124, 125, 136, 155, 164, 169, 174, 176, 178, 181, 182, 184, 290, 290, 295], "ζ = 3/8*": [37, 46, 49, 50, 54, 60, 65, 71, 92, 114, 116, 127, 156, 163, 169, 172, 175, 178, 181, 184, 185, 286, 287, 296], "ζ = 1/2": [41, 42, 46, 46, 59, 64, 64, 72, 103, 114, 114, 117, 159, 164, 169, 169, 171, 178, 182, 185, 185, 285, 285, 299]}, "(ζ, ζ, ζ)": {"ζ = 0": [0, 0, 0, 39, 39, 39, 51, 51, 51, 147, 148, 148, 163, 163, 164, 176, 176, 178, 178, 178, 184, 296, 296, 300], "ζ = 1/8*": [20, 20, 41, 44, 45, 45, 55, 55, 62, 138, 138, 138, 162, 165, 165, 175, 175, 177, 180, 180, 184, 293, 293, 297], "ζ = 1/4*": [32, 32, 42, 48, 48, 60, 60, 68, 89, 123, 127, 127, 160, 165, 165, 175, 175, 177, 181, 183, 183, 291, 291, 294], "ζ = 3/8*": [35, 35, 37, 42, 42, 47, 47, 54, 118, 130, 133, 133, 161, 167, 167, 175, 175, 175, 178, 181, 181, 295, 295, 296], "ζ = 1/2": [33, 33, 33, 34, 34, 41, 41, 41, 130, 139, 139, 139, 162, 170, 170, 170, 175, 175, 179, 179, 179, 299, 299, 299]}}, "density_of_states": {"bin_width_cm-1": 20, "percent_of_modes": [0, 6, 21, 7, 2, 4, 9, 5, 22, 10, 0, 0, 0, 0, 12, 0]}, "mean_frequency_cm-1": 137, "mean_frequency_by_element_cm-1": {"In": 116, "Al": 264, "Sb": 122}, "debye_temperature_of_the_mean_frequency_K": 263, "widest_gap_cm-1": 98, "branch_groups": [{"branches": 21, "range_cm-1": [0, 186], "kinetic_energy_percent": {"Sb": 55, "In": 43}}, {"branches": 3, "range_cm-1": [284, 301], "kinetic_energy_percent": {"Al": 87, "Sb": 13}}], "zero_point_energy_meV_per_atom": 25.5, "vibrational_free_energy_meV_per_atom": {"50 K": 24, "100 K": 18, "200 K": -8, "298 K": -45, "600 K": -203, "1000 K": -471}, "vibrational_entropy_J_per_K_mol_atoms": {"50 K": 7.5, "100 K": 17.3, "200 K": 31.5, "298 K": 40.8, "600 K": 57.8, "1000 K": 70.5}, "isochoric_heat_capacity_J_per_K_mol_atoms": {"50 K": 10.5, "100 K": 17.8, "200 K": 22.6, "298 K": 23.8, "600 K": 24.6, "1000 K": 24.8}, "isochoric_specific_heat_at_298_K_J_per_g_K": 0.222, "mean_on_site_force_constant_N_per_m": {"In": 115, "Al": 119, "Sb": 135}, "rms_displacement_along_one_axis_at_298_K_Å": {"In": 0.123, "Al": 0.116, "Sb": 0.112}, "rms_displacement_along_one_axis_at_0_K_Å": {"In": 0.043, "Al": 0.056, "Sb": 0.04}}, "structure": {"cell": {"a": 6.427}, "sites": [["In", "3c", 0, 0.5, 0.5], ["Al", "1a", 0, 0, 0], ["Sb", "4e", 0.2415, 0.2415, 0.2415]], "relaxed_in": "r²SCAN+rVV10", "starting_structure": "an ordered model of a disordered alloy, made by putting other elements into a structure from the Materials Project or the Crystallography Open Database and relaxing it with the learned potential PET-OMat"}, "ground_state": {"method": "r²SCAN+rVV10", "program": "dft", "energy_above_hull_meV_per_atom": 6, "magnetic_order": "none"}, "notes_on_the_results": {"notes": ["The zone's boundary is listed only where a wave doubles the cell. The softest mode there has 51% of its kinetic energy on In and 49% on Sb. In moves furthest.", "The remaining notes are on the crystal's structure and ground state.", "Another structure of this formula, one built by analogy with a form of In₃GaSb₄, in space group I-42m, lies 5 meV per atom below the crystal."]}, "run_times": {"this_property": ["r²SCAN+rVV10 single point (8 atoms, 256 k-points): 10 s on 4 vCPUs (AMD EPYC).", "r²SCAN+rVV10 single point, 14 runs: from 13 s (8 atoms, 256 k-points) to 44 s (16 atoms, 128 k-points) on 16 vCPUs (AMD EPYC), summing to 7.2 min.", "r²SCAN DFPT permittivity and Born charges with their ground state (8 atoms, 128 k-points, 128-point k-mesh for the density and further k-points of its own for the field's response): 32 s on 16 vCPUs (AMD EPYC).", "phonopy, phonon spectrum and thermal properties from given force constants (8 atoms): 1 s on 4 vCPUs (Intel Xeon).", "phonopy, phonon density of states from given force constants (8 atoms): 2 s on 4 vCPUs (Intel Xeon).", "phonopy, phonon dispersion from given force constants (8 atoms): 1 s on 4 vCPUs (Intel Xeon).", "Together these used 2.1 vCPU-hours."]}}